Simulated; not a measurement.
{"formula": "BaSrGe", "space_group": "Pnma", "property": "electric field gradients and quadrupole couplings", "method": {"name": "r²SCAN", "program": "dft", "known_error": "In our tests on 74 crystals, 83 quadrupole couplings of various elements lay typically 10% from the measured ones, and within 25% four times in five, though small ones can be far off."}, "notes": ["The gradients are for atoms at rest. Vzz is the tensor's principal value of largest size. A coupling is the size of eQVzz/h, for the isotope's tabulated quadrupole moment Q (Stone, IAEA, INDC(NDS)-0833, 2021)."], "caution": "The crystal's structure or ground state is in some doubt; see the notes after the results.", "values": {"sites": {"Ba": {"Vzz_1e21_V_per_m2": 5.89, "asymmetry": 0.53, "Vzz_axis": "at 22° to its shortest bond (to Ge)", "isotope": "137Ba", "quadrupole_coupling_size_MHz": 33.6, "highest_NQR_line_MHz": 17.6}, "Sr": {"Vzz_1e21_V_per_m2": 1.79, "asymmetry": 0.21, "isotope": "87Sr", "quadrupole_coupling_size_MHz": 13.2, "highest_NQR_line_MHz": 2.19}, "Ge": {"Vzz_1e21_V_per_m2": 0.67, "asymmetry": 0.21, "isotope": "73Ge", "quadrupole_coupling_size_MHz": 3.19, "highest_NQR_line_MHz": 0.53}}}, "structure": {"cell": {"a": 8.626, "b": 5.272, "c": 9.626}, "sites": [["Ba", "4c", 0.0257, 0.25, 0.1753], ["Sr", "4c", 0.1447, 0.25, 0.5796], ["Ge", "4c", 0.2671, 0.25, 0.8978]], "relaxed_in": "r²SCAN", "starting_structure": "a calculated one from the Open Quantum Materials Database"}, "ground_state": {"method": "r²SCAN", "program": "dft", "energy_above_hull_meV_per_atom": 0, "magnetic_order": "none"}, "notes_on_the_results": {"notes": ["The remaining notes are on the crystal's structure and ground state.", "Learned potentials relaxed some other structures of this formula and put them higher, and DFT didn't calculate them, so one may still be lower.", "In r²SCAN, a gap as narrow as this crystal's is often half the real one, or less."]}, "run_times": {"this_property": ["r²SCAN single point with electric field gradients (12 atoms, 90 k-points): 16 s on 4 vCPUs (AMD EPYC)."]}}